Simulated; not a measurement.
{"formula": "CrPd2Pt9", "space_group": "P4/mmm", "property": "magnetic moments under pressure", "method": {"name": "r²SCAN, from cells of slightly less and more volume with the shape and atoms relaxed, at 0 K", "program": "dft", "known_error": "In our tests of r²SCAN on three strongly magnetic metals, the net moment's fall with pressure was within 12% of the measured one in two of them, but three times too small in YFe₂, and in 29 crystals whose d ln m/d ln V was 1 or more, another meta-GGA found no magnetic order in half, and typically differed by a factor of two in the rest."}, "notes": ["The values leave out spin–orbit coupling.", "The remaining notes are on the crystal's structure and ground state.", "r²SCAN puts the magnetic metals Cr, Fe and Co too low in energy beside many of their compounds, so one that has been made can seem unstable, most of all where that element is among its competing phases.", "r²SCAN can give a metal moments that are too large, or that the real one lacks, and can choose the wrong order."], "caution": "The crystal's structure or ground state is in some doubt; see the notes after the results.", "values": {"log_moment_slope_with_log_volume": 0.95, "hydrostatic_bulk_modulus_GPa": 245}, "structure": {"cell": {"a": 3.91, "c": 11.804}, "sites": [["Cr", "1a", 0, 0, 0], ["Pd", "2g", 0, 0, 0.332], ["Pt", "1c", 0.5, 0.5, 0], ["Pt", "2e", 0, 0.5, 0.5], ["Pt", "2h", 0.5, 0.5, 0.3308], ["Pt", "4i", 0, 0.5, 0.1616]], "relaxed_in": "r²SCAN", "starting_structure": "a calculated one from the Alexandria database"}, "ground_state": {"method": "r²SCAN", "program": "dft", "energy_above_hull_meV_per_atom": 1, "magnetic_order": "antiferromagnetic", "kind_of_order_is_decided_in_this_method": false}, "notes_on_the_results": {"notes": ["With 2% less and more volume (steps of 0.02 in ln V), and the shape and atoms relaxed, in the same magnetic order, the pressure changes by +5.17 and −4.64 GPa, which is a bulk modulus of 245 GPa. Each 1% of volume changes a by 0.33% and c by 0.34%.", "The integral of the spin density's size, which is 0.34 μB per atom, changes by −1.92% when squeezed and by +1.87% when stretched, so d ln m/d ln V is 0.95.", "The remaining notes are on the crystal's structure and ground state.", "The magnetic order is undecided, since the lowest states are too close to rank with confidence."]}, "run_times": {"this_property": ["r²SCAN relaxation in a fixed cell, 7 runs (24 atoms, 294 k-points, spin-polarised): from 36 s (1 step) to 2.7 min (3 steps) on 16 vCPUs, summing to 8.2 min."]}}